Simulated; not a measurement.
{"material": "AlN with Sc on 33.3% of the cation sites, as a (0001) film at +1% biaxial strain", "wanted": "its permittivity, stiffness and piezoelectric constants", "series": ["AlN with n Sc on cation sites, in a cell of 48 formula units, as a film at +1% strain: the number n changes", "AlN with 16 Sc on cation sites, in a cell of 48 formula units, as a film: the strain changes", "AlN with 16 X on cation sites, in a cell of 48 formula units, as a film at +1% strain: the element X changes"], "method": "Plane-wave PAW DFT in our DFT code, at 0 K, in a neutral periodic cell of 48 formula units, Al32Sc16N48, with a smooth cutoff centred at 570 eV (510 in HSE06). Structures were searched with the learned potential PET-MAD, and relaxed on the forces of r²SCAN+rVV10. The cations are in one fixed quasi-random arrangement. The film is a bulk cell with no surfaces, whose plane is held at this strain from the same composition's stress-free wurtzite phase (positive is tensile). Its height is free. Values in r²SCAN, PBEsol and LDA are each relaxed again in that functional, on its own lattice. Gaps are between the last filled and the first empty level on four k-points that include Γ, after a search for lower electronic states, and HSE06's are on the r²SCAN+rVV10 structures. Optical permittivities and Born charges are by perturbation theory, on k-points that our DFT code refines. The ions' harmonic response, the stiffness and the Berry phases are by finite differences on the k-point (¼, ¼, ¼).", "definitions": "Permittivities are relative and at fixed strain, stiffnesses are at fixed field, and piezoelectric constants are the proper ones. All are those of one domain, with no part from moving walls, hopping defects or a change of phase. Axis 3 is c, from a cation to the anion that it bonds along c, and the tensors are averaged about it. d33f = e33/C33 and e31f = e31 − e33·C13/C33 are a clamped film's, kt² = e33²/(e33² + ε₀·ε33·C33), and the sound speed is the longitudinal one at open circuit. Stiffnesses are the slopes of the stress in the strained state, and C13 is that of σ3. The effective polar frequency is that at which one vibration with all the Born charges' strength would give the ions' part of the permittivity. The shifts are means along axis 3, for a field or a strain along it, and linearity is tested only there. Coordinations are Hoppe's effective ones.", "known_errors": ["Mean errors of r²SCAN+rVV10 against measurements at room temperature, with marks that were set beforehand: undoped wurtzites' stiffness, 5% on 15 values (mark 10%); undoped wurtzites' piezoelectric constants, 17% on 6 values (mark 20%); undoped wurtzites' static permittivity, 8% on 5 values (mark 15%); AlScN's stiffness, 5% on 14 values (mark 10%) and 8% on 6 changes with doping (mark 50%); AlScN's piezoelectric constants e, 10% on 11 values (mark 20%) and 22% on 2 changes with doping (mark 50%); AlScN's piezoelectric constants d, 13% on 7 values (mark 30%); d33 in wurtzite alloys other than AlScN, 57% on 4 values (mark 30%), which misses; their gain in d33, 37% on 6 changes with doping (mark 50%); AlN alloys' coupling, 36% on 7 values (mark 30%) and 65% on 2 changes with doping (mark 50%), which misses; AlN alloys' sound speed, 6% on 5 values (mark 7%) and 20% on 3 changes with doping (mark 50%); AlN alloys' static permittivity, 19% on 8 values (mark 20%); wurtzites' optical permittivity, 12% on 11 values (mark 10%) and 37% on 5 changes with doping (mark 50%), which misses.", "For AlN and its alloys alone, the sizes were off by these amounts: static permittivity −35 to +15% (9 values); constants e −13 to +24% (14 values); constants d −22 to +28% (9 values); coupling −4 to +94% (7 values); stiffness −16 to +14% (19 values); optical permittivity −6 to −3% (3 values).", "Most alloys' measured values are films' or resonators', and laboratories differ by up to about half, so that error may not all be the method's. Strained films, GaN's piezoelectric constants and hosts other than AlN, GaN and ZnO weren't checked against measurements.", "Against denser k-meshes, in three alloys, the semilocal permittivities, stiffnesses and e33 moved by 0.2% at most, and the shears' e by under 2%.", "In 8 polar cells VASP, along our DFT code's patterns of shifts, differed on average by 12.6% in the ions' part of ε33, 1.2% in e33 and 0.3% in C33.", "In 12 nitride alloys, the standard deviation between two or three quasi-random arrangements was 0 to 8% in e33, 1 to 12% in d33f and 0 to 5% in ε33."], "phases": {"wurtzite": {"static_permittivity_33": {"r²SCAN+rVV10": 13.83, "r²SCAN": 13.76, "PBEsol": 15.02, "LDA": 14.93}, "static_permittivity_11": {"r²SCAN+rVV10": 9.54, "r²SCAN": 9.59, "PBEsol": 10.1, "LDA": 9.91}, "optical_permittivity_33": {"r²SCAN+rVV10": 5.25, "r²SCAN": 5.23, "PBEsol": 5.77, "LDA": 5.72}, "optical_permittivity_11": {"r²SCAN+rVV10": 4.99, "r²SCAN": 4.97, "PBEsol": 5.42, "LDA": 5.38}, "e33_C_per_m2": {"r²SCAN+rVV10": 2.9, "r²SCAN": 2.79, "PBEsol": 3.13, "LDA": 3.32}, "e31_C_per_m2": {"r²SCAN+rVV10": -0.74, "r²SCAN": -0.7, "PBEsol": -0.78, "LDA": -0.84}, "e15_C_per_m2": {"r²SCAN+rVV10": -0.18, "r²SCAN": -0.16, "PBEsol": -0.18, "LDA": -0.19}, "d33f_pm_per_V": {"r²SCAN+rVV10": 15.72, "r²SCAN": 14.8, "PBEsol": 19.6, "LDA": 20.62}, "e31f_C_per_m2": {"r²SCAN+rVV10": -2.83, "r²SCAN": -2.62, "PBEsol": -3.36, "LDA": -3.74}, "thickness_coupling_kt2_percent": {"r²SCAN+rVV10": 27.1, "r²SCAN": 25.3, "PBEsol": 31.5, "LDA": 34.1}, "C33_GPa": {"r²SCAN+rVV10": 185, "r²SCAN": 188, "PBEsol": 160, "LDA": 161}, "C11_GPa": {"r²SCAN+rVV10": 305, "r²SCAN": 304, "PBEsol": 290, "LDA": 305}, "C12_GPa": {"r²SCAN+rVV10": 146, "r²SCAN": 141, "PBEsol": 145, "LDA": 156}, "C13_GPa": {"r²SCAN+rVV10": 133, "r²SCAN": 130, "PBEsol": 132, "LDA": 141}, "C44_GPa": {"r²SCAN+rVV10": 111, "r²SCAN": 110, "PBEsol": 105, "LDA": 111}, "sound_speed_along_c_km_per_s": {"r²SCAN+rVV10": 8.67, "r²SCAN": 8.68, "PBEsol": 8.31, "LDA": 8.4}, "gap_eV": {"r²SCAN+rVV10": 3.45, "r²SCAN": 3.51, "PBEsol": 2.93, "LDA": 2.84, "HSE06": 4.32}, "lattice_constants_A": {"r²SCAN+rVV10": [3.294, 4.929], "r²SCAN": [3.296, 4.95], "PBEsol": [3.301, 4.9], "LDA": [3.278, 4.839]}, "what_explains_them_in_r²SCAN+rVV10": {"c_over_a": 1.496, "mean_u": 0.4012, "least_and_most_buckling_of_a_column_A": [0.3, 0.58], "volume_per_cation_site_A3": 23.16, "density_g_per_cm3": 3.368, "by_element": {"Al": {"coordination": 4.0, "bond_A": 1.913, "bader_charge_e": 2.49, "born_charge_11_33_e": [2.64, 2.79], "shift_against_N_pm_per_MV_per_cm": 0.29, "shift_against_N_pm_per_percent_of_strain": 1.22}, "Sc": {"coordination": 4.0, "bond_A": 2.084, "bader_charge_e": 1.89, "born_charge_11_33_e": [2.99, 3.28], "shift_against_N_pm_per_MV_per_cm": 0.49, "shift_against_N_pm_per_percent_of_strain": 2.39}, "N": {"coordination": 3.8, "bond_A": 1.953, "bader_charge_e": -2.29, "born_charge_11_33_e": [-2.76, -2.95]}}, "mean_stress_in_the_plane_GPa": 2.8, "effective_polar_frequency_11_33_per_cm": [605, 472], "ions'_part_of_the_permittivity_33": {"linear": 8.58, "between fields of ±1 MV/cm": 8.57}, "with_the_ions_clamped": {"e33_C_per_m2": -0.43, "C33_GPa": 350}, "ions'_part_of_e33_C_per_m2": {"linear": 3.33, "between strains of ±0.5%": 3.34}}}}, "changes": {"from": "AlN with Sc on 33.3% of the cation sites, as a (0001) film at 0% biaxial strain", "the wurtzite phase's static permittivity along c": {"r²SCAN+rVV10": 0.9, "r²SCAN": 0.87, "PBEsol": 1.11, "LDA": 1.16, "methods_agree_on_the_sign": "yes"}, "the wurtzite phase's e33, in C/m²": {"r²SCAN+rVV10": 0.38, "r²SCAN": 0.37, "PBEsol": 0.44, "LDA": 0.46, "methods_agree_on_the_sign": "yes"}, "the wurtzite phase's d33 with its plane clamped, in pm/V": {"r²SCAN+rVV10": 3.66, "r²SCAN": 3.45, "PBEsol": 5.05, "LDA": 5.27, "methods_agree_on_the_sign": "yes"}, "the wurtzite phase's thickness coupling kt², in %": {"r²SCAN+rVV10": 6.1, "r²SCAN": 5.9, "PBEsol": 7.4, "LDA": 7.6, "methods_agree_on_the_sign": "yes"}, "the wurtzite phase's C33, in GPa": {"r²SCAN+rVV10": -24, "r²SCAN": -25, "PBEsol": -25, "LDA": -26, "methods_agree_on_the_sign": "yes"}}, "r²SCAN+rVV10_structure_of_the_wurtzite_phase": {"cell_A": [[9.882, 0.0, 0.0], [0.0, 11.411, 0.0], [0.0, 0.0, 9.858]], "fractional_positions": {"Al": "0.9988 0.0104 0.0025; 0.1657 0.2436 0.0020; 0.9975 0.1605 0.2533; 0.9935 0.0072 0.5050; 0.1525 0.2537 0.5028; 0.9945 0.1701 0.7534; 0.1627 0.4129 0.7553; 0.9927 0.6716 0.2592; 0.1568 0.9247 0.2568; 0.9907 0.4955 0.5105; 0.9950 0.6689 0.7455; 0.1592 0.9214 0.7512; 0.3325 0.1684 0.2626; 0.5070 0.4073 0.2613; 0.5108 0.2474 0.5013; 0.3399 0.4953 0.0086; 0.5026 0.7467 0.9994; 0.5104 0.9194 0.2591; 0.5140 0.7502 0.5062; 0.5055 0.9117 0.7471; 0.8331 0.2460 0.0013; 0.6703 0.1607 0.2585; 0.6742 0.9982 0.5060; 0.8328 0.2488 0.5049; 0.6749 0.1644 0.7488; 0.8305 0.4128 0.7529; 0.6596 0.4970 0.9997; 0.8371 0.9208 0.2587; 0.6771 0.5017 0.5061; 0.8294 0.7510 0.5074; 0.6729 0.6675 0.7539; 0.8395 0.9219 0.7477", "Sc": "0.1593 0.4111 0.2371; 0.9962 0.4983 0.9822; 0.1607 0.7556 0.9993; 0.1579 0.7544 0.4911; 0.3339 0.9987 0.0018; 0.5014 0.2527 0.9988; 0.3365 0.9976 0.4854; 0.3288 0.1651 0.7329; 0.5048 0.4179 0.7367; 0.3384 0.6720 0.2411; 0.3303 0.4944 0.4851; 0.3334 0.6681 0.7452; 0.6702 0.9997 0.9935; 0.8311 0.4122 0.2452; 0.8335 0.7568 0.9913; 0.6702 0.6676 0.2445", "N": "0.9968 0.0023 0.1966; 0.1649 0.2305 0.1959; 0.9937 0.1676 0.4464; 0.1435 0.4122 0.4472; 0.9993 0.0078 0.6960; 0.1465 0.2565 0.6945; 0.9990 0.1724 0.9466; 0.1806 0.4076 0.9565; 0.9942 0.5171 0.1913; 0.1532 0.7602 0.2189; 0.9812 0.6569 0.4543; 0.1481 0.9299 0.4459; 0.9973 0.4986 0.7111; 0.1526 0.7584 0.7066; 0.9982 0.6684 0.9340; 0.1535 0.9297 0.9443; 0.3367 0.0006 0.2261; 0.5023 0.2433 0.2151; 0.3305 0.1842 0.4603; 0.5202 0.4106 0.4577; 0.3339 0.9831 0.7006; 0.5159 0.2406 0.6943; 0.3249 0.1699 0.9440; 0.4981 0.4262 0.9463; 0.3468 0.4882 0.2107; 0.5057 0.7672 0.1899; 0.3477 0.6763 0.4578; 0.5218 0.9097 0.4503; 0.3171 0.4928 0.6947; 0.5178 0.7511 0.6973; 0.3399 0.6592 0.9684; 0.5010 0.9021 0.9377; 0.6709 0.0003 0.2075; 0.8336 0.2339 0.1943; 0.6720 0.1619 0.4517; 0.8323 0.4124 0.4582; 0.6710 0.9994 0.7013; 0.8334 0.2498 0.6972; 0.6771 0.1713 0.9393; 0.8160 0.4070 0.9487; 0.6536 0.4910 0.1921; 0.8443 0.7627 0.2028; 0.6714 0.6647 0.4555; 0.8363 0.9170 0.4541; 0.6844 0.5089 0.6972; 0.8330 0.7551 0.7037; 0.6585 0.6586 0.9499; 0.8491 0.9292 0.9373"}}, "run_times": ["one phase's search with PET-MAD, and its r²SCAN+rVV10 relaxations in our DFT code (96 atoms): 167 s on 4 vCPUs (AMD EPYC).", "one phase's search with PET-MAD, and its r²SCAN+rVV10 relaxations in our DFT code (96 atoms): 138 s on 8 vCPUs (AMD EPYC).", "one phase's r²SCAN+rVV10 relaxations in our DFT code as a clamped film, with starts and steps from PET-MAD (96 atoms): 249 s on 4 vCPUs (AMD EPYC).", "r²SCAN+rVV10 relaxations and responses to fields and strains, for 1 phase, in our DFT code (96 atoms): 896 s on 8 vCPUs (AMD EPYC).", "the phases relaxed again in r²SCAN, in our DFT code, with steps from PET-MAD (96 atoms): 119 s on 4 vCPUs (Intel Xeon).", "r²SCAN relaxations and responses to fields and strains, for 1 phase, in our DFT code (96 atoms): 624 s on 8 vCPUs (AMD EPYC).", "the phases relaxed again in PBEsol, in our DFT code, with steps from PET-MAD (96 atoms): 106 s on 4 vCPUs (Intel Xeon).", "PBEsol relaxations and responses to fields and strains, for 1 phase, in our DFT code (96 atoms): 421 s on 8 vCPUs (AMD EPYC).", "the phases relaxed again in LDA, in our DFT code, with steps from PET-MAD (96 atoms): 108 s on 4 vCPUs (Intel Xeon).", "LDA relaxations and responses to fields and strains, for 1 phase, in our DFT code (96 atoms): 386 s on 8 vCPUs (AMD EPYC).", "HSE06 single points in our DFT code, with a search for lower electronic states (96 atoms): 14 s on one H200."]}